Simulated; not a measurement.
{"material": "GaN with Mg on 16.7% of the cation sites and Si on 16.7% of the cation sites, as a (0001) film at -2% biaxial strain", "series": ["GaN with 8 Mg on cation sites and 8 X on cation sites, in a cell of 48 formula units, as a film at -2% strain: the element X changes", "GaN with n Mg on cation sites and n Si on cation sites, in a cell of 48 formula units, as a film at -2% strain: the number n changes", "GaN with 8 Mg on cation sites and 8 Si on cation sites, in a cell of 48 formula units, as a film: the strain changes", "GaN with 8 X on cation sites and 8 Si on cation sites, in a cell of 48 formula units, as a film at -2% strain: the element X changes"], "method": "Plane-wave PAW DFT in our DFT code, with static nuclei, in a neutral periodic cell of 48 formula units, Ga32Mg8Si8N48. Structures were searched with the learned potential PET-MAD, which also proposed the steps, and relaxed on r²SCAN+rVV10's forces at the k-point (¼, ¼, ¼). Values in r²SCAN, PBEsol and LDA are each relaxed again in that functional, on its own lattice, and HSE06's are single points on the r²SCAN+rVV10 structures. Energies, gaps and charges are taken on four k-points that include Γ, after a search for lower electronic states, which also tries spin in the main method, and in the others if the gap is narrow. A gap is between the last filled and the first empty level there, a defect's included. The smooth cutoff is centred at 570 eV, or 510 eV in HSE06. The film is a bulk cell with no surfaces, whose plane is held at this strain from the same composition's stress-free wurtzite phase (positive is tensile). Its height is free. The cations are in one fixed quasi-random arrangement. Coordinations are Hoppe's effective ones, with their weighted bond lengths. The layered structure is the wurtzite's own cell, relaxed with each column's mean buckling held at zero, so it needn't be a minimum. Two cells' levels are lined up by the mean electrostatic potential at their N atoms. There is no vibrational, surface or interface energy.", "known_errors": ["The checks against measurements give mean differences, for r²SCAN+rVV10 unless another method is named. Our marks were set beforehand. A value's is in brackets, and changes between compositions or stresses have to be within 50% of their size, with 80% going the right way.", "The lattice constant a, against AlScN and GaScN films: 0.8% off on 13 values (mark 1%); the changes are 31% off; 9 of 9 go the right way. This met our marks.", "The ratio c/a, against AlScN, AlBN, GaScN and ZnMgO films: 0.9% off on 20 values (mark 1.5%); the changes are 33% off; 12 of 12 go the right way. This met our marks.", "The HSE06 gap, against AlScN, AlBN, AlYN and ZnMgO films: 12% off on 13 values (mark 10%); the changes are 39% off; 7 of 8 go the right way. This missed our marks.", "The dopant's share past which rock salt is lower than wurtzite, against where it first appears in films: 33% off on 4 values (mark 25%). This missed our marks. It's 49% against 35 to 40% in AlScN, 37% against 58% in ZnMgO, and 19% against 30% in AlCrN.", "Other dopants weren't checked, nor the effects of vacancies or strain.", "VASP's r²SCAN+rVV10 differs by 1% on 7 energies (of 339 meV per formula unit on average).", "In undoped crystals, on 33 energies (of 350 meV per formula unit on average), the differences from the RPA are 3% for r²SCAN+rVV10, 5% for r²SCAN, 9% for PBEsol, 6% for LDA and 4% for HSE06.", "A doped cell's stress-free phases are searched twice, the second time harder. So a lower form may remain.", "Another quasi-random arrangement of the dopants changed 36 energies between phases by 5% on average, and 27 meV per formula unit at most."], "energy_over_the_wurtzite_phase_meV_per_formula_unit": {"layered hexagonal (held flat)": {"r²SCAN+rVV10": 620.7, "r²SCAN": 605.1, "PBEsol": 591.5, "LDA": 619.9, "HSE06": 616.7, "methods_agree_on_the_sign": "yes"}}, "lowest_of_these": {"r²SCAN+rVV10": "wurtzite", "r²SCAN": "wurtzite", "PBEsol": "wurtzite", "LDA": "wurtzite", "HSE06": "wurtzite"}, "changes": {"from": "GaN with Mg on 16.7% of the cation sites and Si on 16.7% of the cation sites, as a (0001) film at 0% biaxial strain", "the layered hexagonal (held flat) phase's energy over the wurtzite phase's, in meV per formula unit": {"r²SCAN+rVV10": 94.2, "r²SCAN": 82.6, "PBEsol": 93.2, "LDA": 102.7, "HSE06": 86.1, "methods_agree_on_the_sign": "yes"}, "the wurtzite phase's gap, in eV": {"r²SCAN+rVV10": 0.06, "r²SCAN": 0.06, "PBEsol": 0.06, "LDA": 0.06, "HSE06": 0.07, "methods_agree_on_the_sign": "yes"}, "the wurtzite phase's last filled and first empty levels, in eV": {"HSE06": [0.06, 0.14]}}, "phases": {"wurtzite": {"search": "PET-MAD relaxed 17 starts, of which 17 kept this phase, and r²SCAN+rVV10 refined 1.", "r²SCAN+rVV10": {"a_A": 3.102, "c_A": 5.18, "c_over_a": 1.67, "mean_u": 0.3728, "least_and_most_buckling_of_a_column_A": [0.56, 0.8], "volume_per_cation_site_A3": 21.58, "by_element": {"Ga": {"coordination": 3.9, "bond_A": 1.92, "bader_charge_e": 1.67}, "Mg": {"coordination": 3.9, "bond_A": 2.008, "bader_charge_e": 1.69}, "Si": {"coordination": 3.9, "bond_A": 1.759, "bader_charge_e": 3.15}, "N": {"coordination": 3.7, "bond_A": 1.888, "bader_charge_e": -1.92}}, "mean_stress_in_the_plane_GPa": -9.1}, "r²SCAN": {"a_A": 3.108, "c_A": 5.189}, "PBEsol": {"a_A": 3.108, "c_A": 5.194}, "LDA": {"a_A": 3.08, "c_A": 5.15}, "gap_eV": {"r²SCAN+rVV10": 2.19, "r²SCAN": 2.19, "PBEsol": 1.68, "LDA": 1.9, "HSE06": 3.1}}, "layered hexagonal (held flat)": {"r²SCAN+rVV10": {"a_A": 3.102, "c_A": 5.272, "c_over_a": 1.7, "mean_u": 0.5, "least_and_most_buckling_of_a_column_A": [0.0, 0.0], "volume_per_cation_site_A3": 21.96, "by_element": {"Ga": {"coordination": 3.2, "bond_A": 1.834, "bader_charge_e": 1.67}, "Mg": {"coordination": 3.6, "bond_A": 1.957, "bader_charge_e": 1.7}, "Si": {"coordination": 3.3, "bond_A": 1.696, "bader_charge_e": 3.14}, "N": {"coordination": 3.1, "bond_A": 1.812, "bader_charge_e": -1.92}}, "mean_stress_in_the_plane_GPa": -24.5}, "r²SCAN": {"a_A": 3.108, "c_A": 5.395}, "PBEsol": {"a_A": 3.108, "c_A": 5.342}, "LDA": {"a_A": 3.08, "c_A": 5.227}, "gap_eV": {"r²SCAN+rVV10": 2.07, "r²SCAN": 2.09, "PBEsol": 1.6, "LDA": 1.76, "HSE06": 2.89}, "last_filled_and_first_empty_levels'_shifts_from_the_wurtzite_phase_eV": {"HSE06": [0.0, -0.21]}}}, "r²SCAN+rVV10_structure_of_the_wurtzite_phase": {"cell_A": [[9.305, 0.0, 0.0], [0.0, 10.744, 0.0], [0.0, 0.0, 10.36]], "fractional_positions": {"Ga": "0.9982 0.9930 0.9990; 0.1707 0.2486 0.0019; 0.0025 0.1653 0.2504; 0.0035 0.9969 0.5024; 0.1719 0.2507 0.5031; 0.0029 0.1656 0.7497; 0.1690 0.4176 0.7441; 0.9956 0.6661 0.2478; 0.1691 0.9161 0.2502; 0.0038 0.5002 0.5020; 0.0018 0.6673 0.7481; 0.1677 0.9116 0.7486; 0.3322 0.1638 0.2471; 0.4965 0.4183 0.2522; 0.4960 0.2502 0.5042; 0.3309 0.5016 0.0040; 0.4995 0.7491 0.9953; 0.5028 0.9198 0.2525; 0.5030 0.7530 0.5001; 0.5001 0.9143 0.7520; 0.8363 0.2511 0.9993; 0.6651 0.1690 0.2496; 0.6642 0.0032 0.5027; 0.8356 0.2482 0.5004; 0.6617 0.1711 0.7498; 0.8346 0.4167 0.7483; 0.6676 0.4984 0.0010; 0.8277 0.9179 0.2542; 0.6664 0.4991 0.5003; 0.8335 0.7526 0.5026; 0.6668 0.6657 0.7495; 0.8331 0.9199 0.7531", "Mg": "0.1648 0.4153 0.2502; 0.3330 0.9985 0.9931; 0.3334 0.9992 0.5039; 0.3372 0.1661 0.7528; 0.4991 0.4193 0.7486; 0.3329 0.6705 0.7450; 0.6645 0.0049 0.9960; 0.8290 0.7512 0.9986", "Si": "0.0015 0.5000 0.9995; 0.1700 0.7428 0.9985; 0.1611 0.7487 0.4960; 0.4983 0.2557 0.0008; 0.3350 0.6629 0.2486; 0.3273 0.4990 0.5011; 0.8348 0.4192 0.2468; 0.6677 0.6647 0.2551", "N": "0.9982 0.9949 0.1882; 0.1652 0.2448 0.1843; 0.0033 0.1656 0.4362; 0.1761 0.4245 0.4435; 0.0026 0.9993 0.6865; 0.1618 0.2536 0.6869; 0.0031 0.1647 0.9385; 0.1547 0.4232 0.9435; 0.9812 0.4983 0.1736; 0.1789 0.7382 0.1784; 0.0090 0.6691 0.4352; 0.1615 0.8959 0.4346; 0.9994 0.5015 0.6864; 0.1579 0.7485 0.6621; 0.0181 0.6549 0.9481; 0.1582 0.8906 0.9407; 0.3343 0.9946 0.1904; 0.5013 0.2563 0.1758; 0.3341 0.1732 0.4301; 0.4856 0.4297 0.4382; 0.3312 0.9916 0.6964; 0.5051 0.2513 0.6810; 0.3481 0.1826 0.9488; 0.4975 0.4117 0.9531; 0.3374 0.5144 0.1917; 0.5014 0.7322 0.2015; 0.3174 0.6613 0.4269; 0.5070 0.9127 0.4340; 0.3278 0.5021 0.6649; 0.5091 0.7492 0.6789; 0.3212 0.6681 0.9450; 0.5019 0.9073 0.9345; 0.6676 0.0038 0.1910; 0.8329 0.2667 0.1903; 0.6665 0.1733 0.4338; 0.8386 0.4195 0.4178; 0.6679 0.0033 0.6879; 0.8355 0.2507 0.6868; 0.6561 0.1896 0.9416; 0.8483 0.4256 0.9408; 0.6782 0.5053 0.1997; 0.8171 0.7431 0.1994; 0.6686 0.6638 0.4239; 0.8337 0.9180 0.4400; 0.6769 0.5024 0.6806; 0.8356 0.7502 0.6881; 0.6586 0.6572 0.9350; 0.8368 0.9201 0.9325"}}, "run_times": ["one phase's search with PET-MAD, and its r²SCAN+rVV10 relaxations in our DFT code, 2 runs (96 atoms): 163 to 224 s each on 8 vCPUs (AMD EPYC).", "one phase's r²SCAN+rVV10 relaxations in our DFT code as a clamped film, with starts and steps from PET-MAD (96 atoms): 97 s on 8 vCPUs (AMD EPYC).", "one route's r²SCAN+rVV10 relaxations and elastic bands in our DFT code, with starts and steps from PET-MAD (96 atoms): 1,324 s on 8 vCPUs (AMD EPYC 9755).", "r²SCAN+rVV10 single points in our DFT code, with a search for lower electronic states and Bader charges (96 atoms): 413 s on 8 vCPUs (AMD EPYC 9755).", "the phases, bands and saddle relaxed again in r²SCAN, in our DFT code, with steps from PET-MAD (96 atoms): 845 s on 8 vCPUs (AMD EPYC 9755).", "r²SCAN single points in our DFT code, with a search for lower electronic states (96 atoms): 90 s on 8 vCPUs (AMD EPYC 9755).", "the phases, bands and saddle relaxed again in PBEsol, in our DFT code, with steps from PET-MAD (96 atoms): 535 s on 8 vCPUs (AMD EPYC 9755).", "PBEsol single points in our DFT code, with a search for lower electronic states (96 atoms): 89 s on 8 vCPUs (AMD EPYC 9755).", "the phases, bands and saddle relaxed again in LDA, in our DFT code, with steps from PET-MAD (96 atoms): 535 s on 8 vCPUs (AMD EPYC 9755).", "LDA single points in our DFT code, with a search for lower electronic states (96 atoms): 60 s on 8 vCPUs (AMD EPYC 9755).", "HSE06 single points in our DFT code, with a search for lower electronic states (96 atoms): 30 s on one H100."]}